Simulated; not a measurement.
{"formula": "BaH2P2O6·2H2O", "space_group": "C222_1", "property": "orbital make-up of the electronic states", "method": {"name": "r²SCAN, with Löwdin's projections of the states", "program": "our DFT code", "known_error": "In our tests on 61 crystals, our DFT code and VASP agreed within 0.05 eV on a centre and 1 point on a share nine times in ten, but another choice of orbitals often changes a share by 10 to 60% of itself, and typically moves a centre by 0.1 eV, or by 0.3 for an early metal's d and 0.7 for a metal's p."}, "notes": ["Our DFT code projects the states on free atoms' orbitals, made orthogonal by Löwdin's method, and our own script averages over energy, so counts and shares are approximate.", "A shell's centre is the mean energy of the middle 80% of its filled states, over all its element's atoms, and its marks are the means around their 10% and 90% points. Its count includes its share of the bonds, so a formally empty shell has one too.", "What a shell has below the lowest energy that is counted, as in the 2s bands of N, O and F, is left out, so its count can be short.", "Energies are from the valence-band top, and states are counted down to −12 eV, or −17 for Ba 5p. A shell may have gaps between its marks, so its centre is a mean and needn't be a level. Weight in a distant band can pull a mark far out, and the centre too.", "The shares of the highest filled and the lowest empty state are means over any states that are degenerate with them. Those within 0.3 eV can differ, since a flatter band nearby can outweigh that state.", "The empty d shell of Ba is projected on for the shares, and not for the counts.", "The d shell of Ba is wide enough to take in part of the neighbours' states, so its weight in the filled states can be too high.", "These states are calculated without spin–orbit coupling, which would split Ba 5p.", "The remaining notes are on the crystal's structure and ground state.", "The gap in r²SCAN is typically 20 to 30% too narrow, by our tests."], "caution": "Some of these results are doubtful; see the notes after them.", "values": {"filled_shells": {"Ba 5p": {"electrons_per_atom": 6.0, "centre_eV": -10.48, "lower_mark_eV": -10.6, "upper_mark_eV": -9.6}, "H 1s": {"electrons_per_atom": 0.4, "centre_eV": -7.07, "lower_mark_eV": -9.0, "upper_mark_eV": -4.2}, "P 3p": {"electrons_per_atom": 1.5, "centre_eV": -5.34, "lower_mark_eV": -8.8, "upper_mark_eV": -1.8}, "O 2p": {"electrons_per_atom": 5.0, "centre_eV": -3.27, "lower_mark_eV": -7.4, "upper_mark_eV": -1.1}}, "shares_within_0.3_eV_of_the_valence_band_top_percent": {"O 2p": 73, "P 3p": 10, "Ba 5d": 2, "the rest": 15}, "shares_within_0.3_eV_of_the_conduction_band_bottom_percent": {"H 1s": 16, "P 3p": 14, "O 2p": 8, "Ba 5d": 4, "the rest": 58}, "shares_of_the_highest_filled_state_percent": {"O 2p": 74, "P 3p": 10, "Ba 5d": 1, "the rest": 14}, "shares_of_the_lowest_empty_state_percent": {"H 1s": 18, "P 3p": 8, "O 2p": 4, "Ba 5d": 1, "the rest": 69}}, "structure": {"cell": {"a": 6.174, "b": 9.141, "c": 12.957}, "sites": [["Ba", "4a", 0.0887, 0, 0], ["H", "8c", 0.0417, 0.3465, 0.9343], ["H", "8c", 0.0735, 0.3576, 0.0507], ["H", "8c", 0.2477, 0.2583, 0.755], ["P", "8c", 0.1764, 0.476, 0.2429], ["O", "8c", 0.0184, 0.3104, 0.5014], ["O", "8c", 0.2315, 0.4787, 0.1292], ["O", "8c", 0.2446, 0.1033, 0.1921], ["O", "8c", 0.2389, 0.1655, 0.7993]], "relaxed_in": "r²SCAN", "starting_structure": "a calculated one from the Open Quantum Materials Database"}, "ground_state": {"method": "r²SCAN", "program": "our DFT code", "energy_above_hull_meV_per_atom": 49, "magnetic_order": "none"}, "notes_on_the_results": {"notes": ["The highest energy at which Ba 5p holds most of the states is −10.35 eV, and the next band begins 0.30 eV above that.", "The rest of the states lies in shells that aren't named, such as most elements' outer s, or in no orbital, as between the atoms. At the conduction-band bottom it is so large that the named shells are a poor description. Most metals' empty p shells aren't projected on, so their neighbours' counts and shares take in part of that weight."]}, "run_times": {"this_property": ["Our DFT code, r²SCAN single point with density of states, 2 runs (34 atoms, 75 k-points, 605-point k-mesh for the density of states): 83 to 90 s each on 16 vCPUs (Intel Xeon).", "Of these, the runs added for the analysis of the shells (methods run: r²SCAN) used 22 vCPU-minutes.", "Of these, the runs added for the analysis of the band edges (methods run: r²SCAN) used 24 vCPU-minutes.", "A calculation may also rest on runs that weren't added for it."]}}